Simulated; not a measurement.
{"formula": "PdCu3N", "space_group": "Pm-3m", "property": "relaxed structure and formation energy", "method": {"name": "r²SCAN", "program": "dft", "known_error": "On compounds other than oxides and halides in our tests, it missed measured formation enthalpies by 0.06 eV per atom and volumes by 1.6% on average. Its competing phases and elements may have used one too. Put on one zero, their energies agreed within 0.13 meV per atom in nine of ten, but about one magnetic run in fifty ended in another state."}, "notes": ["A learned potential took the relaxation's first steps, and DFT finished it. No distortion of lower symmetry was looked for, except any that an order of spins or orbitals brings, so the crystal may be unstable against one.", "The hull is built from a list of measured and predicted phases of these elements, in the same method. Most of those were relaxed by a learned potential and then loosely by DFT, which in a few left the potential's cell as it was.", "In our tests the cohesive energies of 22 transition metals missed by 0.4 eV per atom on average, and a compound carries its elements' errors in proportion.", "The formation energy is relative to fcc Pd (ferromagnetic in r²SCAN, unlike the real metal; the moments lower it by about 10 meV per atom), fcc Cu and N₂ molecules.", "Our list of phases has no other structure of this formula, so none was compared.", "The relaxed crystal is itself among the listed phases, one from the Materials Project."], "caution": "Some of these results are doubtful; see the notes after them.", "values": {"formation_energy_eV_per_atom": 0.046, "energy_above_hull_meV_per_atom": 131, "cohesive_energy_eV_per_atom": 4.07, "band_gap_eV": 0.0, "states_at_fermi_level_per_eV_per_atom": 0.06, "unenhanced_sommerfeld_coefficient_mJ_per_K2_per_mol_of_atoms": 0.14, "density_g_per_cm3": 9.1, "volume_Å3_per_atom": 11.36, "magnetic_order": "none", "dimensions_of_bonding": 3, "is_polar": false, "nearest_neighbours_Å": {"Cu–N": 1.92, "Pd–Cu": 2.72}, "neighbours": {"Pd": "12 Cu at 2.72 Å [cuboctahedron]", "Cu": "2 N at 1.92 Å (180° apart), 4 Pd at 2.72 Å and 8 Cu at 2.72 Å", "N": "6 Cu at 1.92 Å [NCu₆ octahedron]"}, "shortest_distances_of_other_pairs_Å": {"Pd–Pd": 3.84}, "lowest_mixture_of_other_formulas": [{"formula": "PdCu3", "space_group": "P4/mmm", "share_of_atoms": 0.8, "formation_energy_eV_per_atom": -0.102, "structure_is_from": "the Materials Project"}, {"formula": "N2", "space_group": "Pa-3", "share_of_atoms": 0.2, "formation_energy_eV_per_atom": -0.016, "structure_is_from": "the Materials Project"}], "energy_above_that_mixture_meV_per_atom": 131}, "structure": {"cell": {"a": 3.843}, "sites": [["Pd", "1a", 0, 0, 0], ["Cu", "3c", 0, 0.5, 0.5], ["N", "1b", 0.5, 0.5, 0.5]], "relaxed_in": "r²SCAN", "before_relaxation": {"source": "a calculated one from the Open Quantum Materials Database", "space_group": "Pm-3m", "cell": {"a": 3.877}, "sites": [["Pd", "1a", 0, 0, 0], ["Cu", "3c", 0, 0.5, 0.5], ["N", "1b", 0.5, 0.5, 0.5]]}}, "notes_on_the_results": {"notes": ["The states at the Fermi level are averaged over about 0.1 eV. Its bands overlap so little that this average may be what gives it most of them, so they and the Sommerfeld coefficient are only rough.", "No lower state came from starting with parallel spins.", "It has no gap, as the valence and conduction bands overlap, by at least 0.18 eV.", "Its bands, in r²SCAN, touch or overlap only slightly, and that functional can close a real gap."]}, "run_times": {"relaxation_and_ground_state": ["r²SCAN single point, 5 runs (5 atoms): from 7 s (256 k-points, spin-polarised) to 10 s (1,458 k-points) on 4 vCPUs, summing to 42 s.", "r²SCAN relaxation (5 atoms, 686 k-points, 6 steps): 10 s on 4 vCPUs (AMD EPYC).", "r²SCAN single point with band energies, 4 runs (5 atoms, 686 k-points): from 8 s (bands at 140 k-points) to 21 s (bands at 449 k-points) on 4 vCPUs (Intel Xeon), summing to 45 s.", "Together these used 6.5 vCPU-minutes."]}}